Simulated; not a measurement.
{"formula": "Rb2GeSe3", "space_group": "C2/m", "property": "band gap under pressure", "method": {"name": "r²SCAN+rVV10, from cells of slightly less and more volume with the shape and atoms relaxed, at 0 K", "program": "dft", "known_error": "In our tests of r²SCAN on nine mostly stiff crystals without moments, the gap's dE/d ln V was on average 1.0 eV from the measured one and its dE/dP 7 meV per GPa, though a soft crystal's error per GPa can be many times that."}, "notes": ["The remaining notes are on the crystal's structure and ground state.", "The gap in r²SCAN+rVV10 is typically 20 to 30% too narrow, by our tests."], "caution": "Some of these results are doubtful; see the notes after them.", "values": {"gap_slope_with_pressure_meV_per_GPa": -25.1, "gap_slope_with_log_volume_eV": 0.41, "least_direct_gap_slope_with_log_volume_eV": -0.04, "hydrostatic_bulk_modulus_GPa": 16.5}, "structure": {"cell": {"a": 13.769, "b": 7.11, "c": 9.937, "beta": 124.15}, "sites": [["Rb", "4i", 0.0867, 0, 0.368], ["Rb", "4i", 0.3062, 0, 0.1795], ["Ge", "4i", 0.3801, 0, 0.8129], ["Se", "4g", 0, 0.2483, 0], ["Se", "4i", 0.1986, 0, 0.7725], ["Se", "4i", 0.3898, 0, 0.5894]], "relaxed_in": "r²SCAN+rVV10", "starting_structure": "a calculated one from the Materials Project"}, "ground_state": {"method": "r²SCAN+rVV10", "program": "dft", "energy_above_hull_meV_per_atom": 0, "band_gap_eV": 1.81, "magnetic_order": "none"}, "notes_on_the_results": {"notes": ["With 2% less and more volume (steps of 0.02 in ln V), and the shape and atoms relaxed, the pressure changes by +0.35 and −0.31 GPa, which is a bulk modulus of 16.5 GPa. Each 1% of volume changes a by 0.50%, b by 0.31% and c by 0.40%, and the angles too.", "The r²SCAN+rVV10 gap changes by −8 meV when squeezed and by +9 meV when stretched, so dE/d ln V is 0.41 eV and dE/dP is −25.1 meV per GPa.", "The least direct gap changes by +1 meV when squeezed and by 0 meV when stretched, so its dE/d ln V is −0.04 eV and its dE/dP is 2.3 meV per GPa.", "In this method a strain lowers the structure's energy, so it is mechanically unstable, and these results are for it with its symmetry kept.", "A slope of under 1 eV in the volume is within the method's error, so even its sign is unsure."]}, "run_times": {"this_property": ["r²SCAN+rVV10 relaxation in a fixed cell, 9 runs (12 atoms, 108 k-points): from 20 s to 40 s (both of those: 3 steps) on 16 vCPUs (AMD EPYC), summing to 4.0 min.", "r²SCAN+rVV10 single point with band energies, 3 runs (12 atoms, 30 k-points, bands at 35 k-points): 8 to 11 s each on 16 vCPUs (AMD EPYC), summing to 27 s.", "Together these used 71 vCPU-minutes."]}}